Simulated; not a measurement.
{"formula": "LiSeF5", "space_group": "Cc", "property": "point defect", "of": {"defect": "O on F's site", "site": ["F", "4a", 0.3274, 0.4807, 0.3039]}, "method": {"name": "HSE06 supercell at one k-point, with the atoms held where r²SCAN left them after a search in PBEsol, and corrected for its size", "program": "VASP 6.6.1, with our DFT code for the band gap and the permittivities, and pydefect 0.10.1 for the correction", "known_error": "Only two deep acceptors' levels were checked, which were 0.06 and 0.13 eV deeper than measured; it binds localised holes less deeply than our study in r²SCAN, by up to 2 eV in the widest gaps."}, "notes": ["Charges from +1 to −1 were calculated, in a supercell of 70 atoms whose images lie 9.8 Å apart. There, at one mean-value k-point, away from Γ, VASP relaxed eleven defect structures with PBEsol, and then, with r²SCAN, the best at each charge that the defect held. A relaxation stops, often at its first step in the second functional, once it is predicted to gain under 4 meV more in the first or 8 meV in the second, and that gain is counted. One that runs out of steps may have up to 50 meV left. The size correction (after Kumagai and Oba) uses a static permittivity of 3.4 to 6.6 by axis. Of three sites it is on the one that is lowest at a charge of −1, by 0.07 and 0.25 eV in PBEsol. Its other charges were started only there, and on another site its levels may differ. Of the five sites that F has, only three were calculated.", "Only the nearest neighbours are listed, so longer bonds may be left out.", "The remaining notes are on the crystal's structure and ground state.", "The gap of a halide in r²SCAN is typically 25 to 35% too narrow, by our tests."], "caution": "Some of these results are doubtful; see the notes after them.", "values": {"host_band_gap_eV": 7.16, "stable_charges": [1, 0, -1], "transition_levels": [{"charges": "+1/0", "above_valence_band_eV": 1.95, "below_conduction_band_eV": 5.21}, {"charges": "0/-1", "above_valence_band_eV": 2.18, "below_conduction_band_eV": 4.98}]}, "structure": {"cell": {"a": 8.837, "b": 6.774, "c": 7.077, "beta": 112.14}, "sites": [["Li", "4a", 0, 0.156, 0], ["Se", "4a", 0.224, 0.2759, 0.724], ["F", "4a", 0.0928, 0.3332, 0.8723], ["F", "4a", 0.1459, 0.0149, 0.6926], ["F", "4a", 0.3274, 0.4807, 0.3039], ["F", "4a", 0.3883, 0.2027, 0.6329], ["F", "4a", 0.3586, 0.1935, 0.9544]], "relaxed_in": "r²SCAN", "starting_structure": "a calculated one from the Alexandria database"}, "ground_state": {"method": "r²SCAN", "program": "our DFT code", "energy_above_hull_meV_per_atom": 14, "magnetic_order": "none"}, "notes_on_the_results": {"notes": ["VASP then ran HSE06 on three of the defect's structures and on the perfect cell, with the atoms held. Those are the states that were stable in r²SCAN or might become so, and the hybrid hasn't tested any other charge. The valence-band top is the perfect cell's highest level, moved by r²SCAN's step from its k-point to the true top, and the gap of 7.2 eV is HSE06's by our DFT code.", "As the Fermi level rises through the gap, the defect's charge goes from +1 to 0, then −1. (+1/0) lies 1.95 eV above the valence-band top and 5.21 eV below the conduction-band bottom. (0/−1) lies 2.18 eV above the valence-band top and 4.98 eV below the conduction-band bottom.", "Counting from the valence-band top, the study from r²SCAN's energies, in the same gap, has (+1/0) unsettled at 0.56 eV; (0/−1) at 3.42 eV. That study's energy at a charge of 0 isn't plain r²SCAN's, whose self-interaction tends to spread a carrier. The trapped hole's energy is taken from its orbital, as calculated in the same structure without that carrier.", "At a charge of −1, it has 1 Se at 1.63 Å and 1 Li at 1.86 Å, where F had 1 Li at 1.87 Å and 1 Se at 1.87 Å, and one F atom has moved 0.9 Å off its site. At a charge of 0, with one unpaired electron and 97% of the atoms' spin on three F, one O and one Se, it has 1 Se at 1.62 Å and 1 Li at 1.97 Å, where F had 1 Li at 1.87 Å and 1 Se at 1.87 Å. At a charge of +1, it has 1 Se at 1.58 Å, where F had 1 Li at 1.87 Å and 1 Se at 1.87 Å (of which 1 Li is now 2.27 Å away), and lies 0.3 Å off the site, and one F atom has moved 1.2 Å off its site.", "At a charge of −1, HSE06 leaves a force of 0.8 eV/Å, net of any in the perfect cell, on an atom, so that state might gain up to some tenths of an eV by relaxing. With self-interaction taken out, the study in r²SCAN traps a hole 3.42 eV from the valence-band top, at a charge of 0. Methods can differ by half an eV or more on such a carrier, even on one structure.", "At a charge of +1 at least one starting structure didn't settle, or rearranged the whole cell, and is left out.", "The charge 0 is stable by only 0.12 eV, which is within this method's error, so it may not be stable at all. In the study in r²SCAN, the last hole at a charge of +1 is bound hardly more deeply, if at all, than one that traps itself in the perfect crystal, which gains 1.55 eV with its self-interaction avoided. So it may belong or pass to the host, and that charge may not be stable. HSE06 often makes so wide a gap too narrow, by a few tenths of an eV or, in the widest, by over 2 eV, so levels may lie further from one edge or both than is given, and one just inside the true gap may be missed.", "The remaining notes are on the crystal's structure and ground state.", "The crystal's relaxation moved far from the starting structure."]}, "run_times": {"this_property": ["Our DFT code, r²SCAN single point (14 atoms, 48 k-points): 17 s on 4 vCPUs (Intel Xeon).", "Our DFT code, HSE06 single point with band energies (14 atoms, 30 k-points, bands at 4 k-points): 98 s on 16 vCPUs (Intel Xeon).", "Our DFT code, r²SCAN single point with band energies (14 atoms, 128 k-points, bands at 4 k-points): 28 s on 4 vCPUs (Intel Xeon).", "Our DFT code, r²SCAN DFPT Γ-point phonons, permittivity and Born charges with their ground state (14 atoms, 48 k-points, further k-points of its own for the field's response): 36 s on 16 vCPUs (Intel Xeon).", "pydefect, finite-size charge corrections, 19 runs: 2 to 4 s each on 4 vCPUs, summing to 46 s.", "Its runs, timed or not, include those on the perfect crystal, and the semilocal search for the defect's structures."]}}